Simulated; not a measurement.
{"formula": "Sc4RhPt2Ag", "space_group": "R-3m", "property": "optical response and colour of a metal", "method": {"name": "r²SCAN", "program": "dft", "known_error": "In our tests on 21 metals, its reflectance near 633 nm missed the measured one by 4 percentage points in the median, but by 19 to 28 in copper, TiN and AuAl₂, and in an earlier test by 38 in VN."}, "notes": ["The spectrum is that of independent particles, without local fields or spin–orbit coupling. The free electrons' damping isn't calculated, but taken as 0.1 eV. The transitions between bands are smeared by 0.1 eV, and their lifetimes, which would smooth peaks and dips, are left out.", "A reflectance is a flat surface's at normal incidence, and the colour is that of its mirror reflection in daylight. They and ε are means over polarisations. The film is free-standing and has that mean ε, and the sunlight is AM1.5G. The sphere is far smaller than the wavelength, and a value for a range is a mean over photon energy. The dip is the lowest clear local minimum from 390 to 750 nm, and its place is only rough.", "The lowest plasmon is taken as the first energy at which ε₁ rises through zero with an ε₂ under 2, or under 5 if that zero is sharp. The strongest peak of energy loss can lie far higher. Over 8 eV ε₁ often grazes zero, so the plasmon can be many eV wide, and another zero could have counted. Its energy hasn't been tested against measurement."], "values": {"unscreened_plasma_energy_of_free_electrons_eV": 4.76, "least_unscreened_plasma_energy_over_polarisations_eV": 4.58, "polarisation_of_plasmon_and_onset": "none, as they are those of the mean ε", "lowest_plasmon_eV": 11.68, "interband_onset_eV": null, "reflectance_percent": {"450 nm": 22, "550 nm": 49, "633 nm": 54, "650 nm": 56}, "permittivity_at_633_nm": {"ε1": -4.6, "ε2": 8.6}, "dip_in_reflectance": {"wavelength_nm": 450, "reflectance_percent": 22}, "interband_ε2": {"0.5 eV": 121, "0.75 eV": 59, "1 eV": 25, "1.25 eV": 13, "1.5 eV": 9.7, "2 eV": 8.4, "3 eV": 5.5, "5 eV": 11}, "plasmonic_quality_−ε1/ε2_at_633_nm": 0.53, "colour_CIELAB": {"L*": 75, "a*": -2, "b*": 30, "C*": 30}, "sunlight_absorbed_by_an_opaque_piece_percent": 38, "daylight_through_a_10_nm_film_percent": 49, "width_of_hyperbolic_range_eV": 0.0, "absorption_of_a_small_sphere_in_water_um2_per_um3": {"400 to 700 nm": 28, "700 to 1350 nm": 6.2}, "mean_interband_ε2_from_800_to_2500_nm": 39}, "structure": {"cell": {"a": 4.652, "c": 22.881}, "sites": [["Sc", "6c", 0, 0, 0.1211], ["Sc", "6c", 0, 0, 0.3721], ["Rh", "3a", 0, 0, 0], ["Pt", "6c", 0, 0, 0.2503], ["Ag", "3b", 0, 0, 0.5]], "relaxed_in": "r²SCAN", "starting_structure": "a calculated one from the Alexandria database"}, "ground_state": {"method": "r²SCAN", "program": "dft", "energy_above_hull_meV_per_atom": 11, "magnetic_order": "none"}, "notes_on_the_results": {"notes": ["The free electrons' plasma energy is 4.76 eV (4.8 across c and 4.6 along c). The mean ε₁ first rises through zero at 2.57 eV, but with an ε₂ of 4.6 that is too damped to count as a plasmon. With such a loss a zero counts only if its width is under a fifth of its energy, and this one's width is 0.71 eV. The lowest zero that is sharp, or has little loss, is the plasmon at 11.68 eV.", "Up to 8 eV, the mean ε₂ of the transitions between bands has a local peak of 14 at 4.2 eV. It is already over 1 at 0.3 eV, the lowest energy that is looked at, so no onset is given. A clear window, in which it stays under 1 just above the plasmon, is looked for only where the plasmon lies under 5 eV.", "At 633 nm, depending on the polarisation, it reflects 53% across c and 55% along c, a contrast of 2 points.", "Between 0.5 and 5 eV, a small sphere of it in water absorbs with its most prominent peak at 2.46 eV, where its cross-section for each volume is 42 μm² per μm³ and ε is −1.2 + 5.2i for the polarisation that absorbs most. The sphere's plasmon needs ε₁ near −3.5 and a small ε₂."]}, "run_times": {"this_property": ["r²SCAN single point with independent-particle optics (8 atoms, 500 k-points, 137 bands, k·p interpolation between the k-points): 1.9 min on 4 vCPUs (AMD EPYC)."]}}